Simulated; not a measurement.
{"material": "amorphous C₉₀Si₁₀ at 3.235 g/cm³", "nominal_atomic_percent": {"C": 90.0, "Si": 10.0}, "how_its_cells_were_made": "Learned potentials (NEPs) cooled 6 melts of about 100 atoms (starting temperature 5300 to 5700 K) at 13 to 750 K/ps, at the stated density. Of several coolings of each, the amorphous one of lowest energy was annealed by the learned potential PET-MAD. The amorphous ones were 5 from NEP89. VASP, in r²SCAN+rVV10 without spin, then relaxed each glass's atoms at 0 K. Springs hindered gas molecules from forming while it was hot. The density is an input. So fast a quench leaves far more dangling bonds than a real film has, and the composition may really crystallise or unmix.", "remarks": ["Some of these results are doubtful; see the notes after them."], "cell": "Number 3 of 5. One cell's values scatter about the glass's.", "atoms_in_the_cell": {"C": 90, "Si": 10}, "structure": {"method": "A learned potential's quench, last relaxed in r²SCAN+rVV10 by our DFT code.", "cubic_cell_side_angstrom": 8.875, "positions_angstrom": {"C": [[1.66, 4.01, 3.12], [2.8, 7.51, 2.94], [8.68, 7.47, 2.45], [6.64, 4.65, 5.83], [5.51, 5.85, 7.46], [5.22, 2.86, 7.06], [1.51, 0.58, 0.01], [0.55, 3.08, 3.55], [2.63, 1.71, 4.12], [4.75, 6.01, 5.08], [7.23, 1.78, 2.56], [3.98, 2.49, 3.77], [2.8, 3.5, 6.52], [2.22, 1.08, 2.88], [8.8, 4.34, 6.87], [8.52, 4.14, 4.28], [0.67, 4.6, 0.36], [3.22, 6.78, 8.5], [2.41, 5.67, 4.55], [7.42, 4.61, 6.92], [0.86, 4.4, 7.85], [3.77, 8.09, 8.87], [4.31, 7.82, 2.92], [8.24, 5.41, 3.56], [6.15, 2.53, 0.31], [5.41, 6.66, 0.75], [7.61, 1.81, 7.26], [8.7, 3.67, 0.98], [1.3, 2.33, 4.69], [4.37, 4.43, 0.23], [7.26, 7.84, 5.46], [3.77, 2.12, 1.28], [6.53, 1.54, 3.87], [0.14, 2.25, 1.09], [0.27, 6.22, 2.93], [4.96, 1.62, 0.4], [2.67, 2.76, 0.52], [5.58, 3.63, 2.39], [6.92, 5.65, 3.27], [7.26, 1.71, 8.55], [6.42, 6.86, 2.8], [3.04, 3.88, 8.77], [0.24, 1.54, 5.41], [7.02, 0.47, 1.7], [8.84, 1.97, 2.61], [5.03, 6.7, 2.24], [4.3, 3.79, 6.1], [1.12, 5.81, 5.43], [1.51, 5.39, 2.51], [5.51, 0.38, 1.21], [4.21, 3.01, 2.38], [1.39, 2.03, 0.29], [1.45, 5.46, 1.05], [5.23, 5.14, 6.16], [1.78, 3.55, 5.41], [2.75, 8.86, 0.73], [6.49, 2.13, 6.35], [2.53, 4.21, 4.35], [4.75, 4.96, 3.99], [6.08, 4.46, 3.56], [3.36, 6.46, 5.4], [4.17, 5.5, 2.7], [0.23, 8.82, 0.42], [2.72, 6.05, 3.09], [0.07, 1.51, 6.81], [3.11, 0.73, 5.25], [2.07, 7.79, 1.57], [4.52, 1.57, 7.77], [6.97, 3.85, 4.65], [4.53, 5.89, 8.66], [4.62, 0.44, 5.05], [0.54, 4.43, 5.54], [7.34, 7.92, 2.41], [0.71, 8.42, 1.82], [6.64, 2.99, 1.67], [7.54, 4.12, 1.38], [6.53, 4.87, 8.04], [1.97, 6.68, 0.54], [4.44, 4.36, 1.78], [3.28, 0.86, 1.87], [5.0, 1.24, 3.81], [1.28, 1.48, 7.7], [2.3, 4.38, 7.6], [4.01, 3.76, 4.56], [0.88, 0.76, 2.7], [5.08, 8.07, 0.41], [8.05, 0.98, 0.62], [6.81, 2.46, 4.97], [4.58, 0.33, 2.48], [5.62, 3.68, 8.35]], "Si": [[6.56, 7.53, 7.23], [0.26, 7.34, 5.91], [2.47, 6.15, 6.93], [5.51, 0.55, 6.64], [5.44, 7.63, 4.56], [2.31, 8.02, 4.8], [7.85, 0.44, 4.65], [2.9, 1.68, 6.9], [8.75, 7.26, 8.3], [7.2, 5.79, 0.57]]}}, "density": {"method": "It's an input.", "g_per_cm3": 3.24}, "pressure": {"method": "The static pressure at that density, in r²SCAN+rVV10 by our DFT code.", "known_error": "It was within 1.5 GPa of VASP's in 19 films. It depends on the quench, and isn't a prediction of a deposited film's stress.", "caution": "Some of these results are doubtful; see the notes after them.", "gpa": 16.2, "notes_on_the_results": {"caution": ["At this density the quenched network is strongly compressed, so the values below aren't those of a film that is free of stress."]}}, "thermal_conductivity": {"method": "Calculated by the harmonic theory of Allen and Feldman, in r²SCAN+rVV10 without spin, by our plane-wave PAW DFT code. That relaxed the cell's atoms again at its volume, to 0.003 eV/Å, and found its force constants by perturbation theory, at 500 eV and the k-point (¼, ¼, ¼). They were interpolated to 4×4×4 wavevectors. The long-ranged forces of the Born charges are left out in this cell, where the filled and empty levels at that k-point, which may be a defect's, lie within 0.5 eV, and the levels there are smeared by 0.05 eV. A mode's diffusivity sums its couplings to the others by the heat flux, and we gave that sum's delta function a Gaussian's standard deviation of 2.9 meV, which is four spacings of the lower half of the modes. The modes have Bose–Einstein statistics, and the structure is frozen at every temperature. Anharmonicity, the long free paths of sound waves, any electrons' heat and a film's interfaces are left out.", "known_error": "It failed its check, and can read far too low. For 17 films of silicon nitride, silicon and carbon at room temperature, it gave a median 0.7 of the measured value, and 0.4 to 1.0 for eight in ten. It told them apart no better than one constant does. Hydrogenated silicon came out at a third of the measured value, and a bulk diamond-like carbon at under a tenth. Three carbon films read 0.8 to 1.5 at room temperature, and 0.4 to 0.9 at 100 K.", "cautions": ["Some of these results are doubtful; see the notes after them."], "at_300_k_w_per_m_k": 1.75, "along_x_y_and_z_at_300_k_w_per_m_k": [1.94, 1.61, 1.69], "by_temperature_w_per_m_k": {"100 K": 0.395, "150 K": 0.756, "200 K": 1.12, "250 K": 1.46, "300 K": 1.75, "400 K": 2.19, "500 K": 2.48, "600 K": 2.67}, "notes_on_the_results": {"cautions": ["In this cell, halving or doubling the Gaussian changes the value at 100 K by 33%."]}}, "notes_on_the_results": {"remarks": ["1 of the 6 melts ended with crystallites or stacked layers, and is left out."]}, "run_times": ["r²SCAN+rVV10 relaxation, perturbation theory and Allen–Feldman sums in our DFT code (100 atoms): 301 s on 16 vCPUs (AMD EPYC)."]}